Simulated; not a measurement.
{"formula": "Mg14MnVO16", "space_group": "Pmmm", "property": "band gap", "method": {"name": "HSE06, without phonons or spin–orbit coupling", "program": "dft", "known_error": "In our tests on 44 magnetic insulators of 3d metals, HSE06 missed the measured gap, mostly an edge of absorption, by 0.7 eV on average, and was usually too wide."}, "notes": ["Excitations within a partly filled d shell can absorb light far below this gap.", "The remaining notes are on the crystal's structure and ground state.", "r²SCAN+U can choose the wrong magnetic order, or give one to a crystal that really has none."], "caution": "The crystal's structure or ground state is in some doubt; see the notes after the results.", "values": {"band_gap_eV": 2.98, "gap_type": null, "least_direct_gap_eV": null, "sizes_of_the_largest_moments_within_atomic_spheres_μB": {"Mn": 4.15, "V": 2.17}}, "structure": {"cell": {"a": 4.233, "b": 8.463, "c": 8.469}, "sites": [["Mg", "1a", 0, 0, 0], ["Mg", "1c", 0, 0, 0.5], ["Mg", "2o", 0.5, 0.2479, 0], ["Mg", "2p", 0.5, 0.2491, 0.5], ["Mg", "2s", 0.5, 0, 0.2502], ["Mg", "2t", 0.5, 0.5, 0.2508], ["Mg", "4u", 0, 0.2485, 0.2504], ["Mn", "1e", 0, 0.5, 0], ["V", "1g", 0, 0.5, 0.5], ["O", "1b", 0.5, 0, 0], ["O", "1d", 0.5, 0, 0.5], ["O", "1f", 0.5, 0.5, 0], ["O", "1h", 0.5, 0.5, 0.5], ["O", "2m", 0, 0.2417, 0], ["O", "2n", 0, 0.2448, 0.5], ["O", "2q", 0, 0, 0.2508], ["O", "2r", 0, 0.5, 0.2517], ["O", "4v", 0.5, 0.2507, 0.25]], "relaxed_in": "r²SCAN+U (U = 1.7 eV on Mn and 1 eV on V)", "starting_structure": "a calculated one from the Materials Project"}, "ground_state": {"method": "r²SCAN+U", "program": "dft", "energy_above_hull_meV_per_atom": 21, "band_gap_eV": 2.3, "magnetic_order": "antiferromagnetic"}, "notes_on_the_results": {"notes": ["Whether the gap is direct is left open, since the calculated cell, of 64 atoms, is nearly 32 copies of a smaller one, whose bands it folds together.", "The remaining notes are on the crystal's structure and ground state.", "The lowest calculated mixture of competing phases rests on the fitted energy of Mn, with which that metal's compounds are usually off by 0.1 eV for each of its atoms, and seldom by over 0.3. Alloys and other metal-rich compounds of Mn are left out in r²SCAN+U, and one of them might lower the mixture."]}, "run_times": {"this_property": ["HSE06 single point with band energies (64 atoms, 8 k-points, bands at 4 k-points, spin-polarised): 59 s on 32 vCPUs (AMD EPYC)."]}}